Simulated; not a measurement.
{"formula": "Ce(HCO2)3", "space_group": "R3m", "property": "magnetic ground state among collinear orders", "method": {"name": "r²SCAN+U (U = 1 eV on Ce)", "program": "dft", "known_error": "On oxides and halides of Ce and uranium we have tested it on only two measured magnets, which are too few to give its error."}, "notes": ["The moments are spins alone, and a site's is that within a sphere whose radius is about 0.4 of its atom's shortest bond.", "In our tests on UO₂, CeO₂ and CeF₃, the gap in r²SCAN+U was about 1 to 3 eV too narrow (against the measured gaps in Chen and Kaltsoyannis, J. Phys. Chem. C 126, 11426, 2022; Lukens et al., Chemical Science, 2023; and Itoh et al., Journal of Luminescence, 2009)."], "caution": "Some of these results are doubtful; see the notes after them.", "values": {"magnetic_order": "ferromagnetic", "kind_of_order_is_decided_in_this_method": false, "net_moment_μB_per_formula_unit": 1.0, "magnetisation_T": 0.086, "site_moments_μB": {"Ce": 0.96}, "list_of_orders": [{"order": "spins opposed in all of the Ce–Ce pairs at 4.13 Å and 1/3 at 6.32 Å", "energy_meV_per_magnetic_atom": -0.1}, {"order": "spins opposed in all of the Ce–Ce pairs at 4.13 Å and all at 6.32 Å", "energy_meV_per_magnetic_atom": -0.1}, {"order": "parallel spins", "energy_meV_per_magnetic_atom": 0}, {"order": "spins opposed in half of the Ce–Ce pairs at 4.13 Å and half at 6.32 Å", "energy_meV_per_magnetic_atom": 0.1}]}, "structure": {"cell": {"a": 10.676, "c": 4.128}, "sites": [["Ce", "3a", 0, 0, 0], ["H", "9b", 0.1617, 0.8383, 0.461], ["C", "9b", 0.1804, 0.8196, 0.2085], ["O", "9b", 0.1345, 0.8655, 0.9859], ["O", "9b", 0.2482, 0.7518, 0.1637]], "relaxed_in": "r²SCAN+U (U = 1 eV on Ce)", "starting_structure": "a measured one from the Crystallography Open Database"}, "ground_state": {"method": "r²SCAN+U", "program": "dft", "energy_above_hull_meV_per_atom": 121}, "notes_on_the_results": {"notes": ["By their coarse meshes of k-points, the list's energies can be several meV off.", "The lowest orders that were compared lie within 1 meV per magnetic atom of each other, so in this method the crystal would order only below about 10 K, if at all, unless other pairs of spins couple more strongly.", "The magnetic order is undecided, since the lowest states are too close to rank with confidence. One of them has opposed spins and no net moment, and the values are for another.", "No state is clearly lower than this one, of those found from six collinear starts. The list's distances and energies, per Ce, are from rougher runs with fewer k-points, on the structure relaxed from parallel spins. With the full k-points, and relaxed only where that promised a gain, the best other state lies 0.1 meV per Ce lower. That is so slight that parallel spins are shown by convention. The gap depends on the order: in r²SCAN+U and on the same k-points, another state, with opposed spins and no net moment, has a gap that is 0.07 eV wider. The list leaves out further states, from +0.1 up.", "The electrons with a U may settle in several states, and this is the lowest that a search found in this cell. The orbitals with a U have less symmetry than the starting structure, and the atoms were free to follow. The moment on Ce is the spin alone, without the orbital moment, which opposes the spin and is usually larger. A run that starts from free atoms' orbitals, with high parallel spins, ends instead in another insulating state. That lies 2 meV per atom above the lowest state that a search of the orbitals finds, with both on a starting guess that a learned potential had relaxed and DFT hadn't."]}}